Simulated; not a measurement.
{"formula": "CaAg(SeO4)2", "space_group": "C2/m", "property": "refractive index and optical absorption", "method": {"name": "r²SCAN by independent particles, moved to HSE06's gap, without excitons, local fields, phonons or spin–orbit coupling", "program": "dft", "known_error": "We have no test on magnets, and in our tests on 54 other crystals with direct gaps over 1.2 eV, it missed the refractive index measured below the gap by 3% on average."}, "notes": ["The onsets share the error of HSE06's gap. We have no test on such magnets, and in our tests on 44 magnetic insulators of 3d metals HSE06 missed the measured gap by 0.7 eV on average.", "The remaining notes are on the crystal's structure and ground state.", "r²SCAN can choose the wrong magnetic order, or give one to a crystal that really has none."], "caution": "Some of these results are doubtful; see the notes after them.", "values": {"refractive_index_at_long_wavelengths": 1.87, "electronic_permittivity": 3.52, "refractive_index_at_589_nm": 2.14, "refractive_index_at_589_nm_by_polarisation": {"at 14° from c": 1.93, "at 43° from b": 2.2, "at 46° from a": 2.28}, "birefringence_at_long_wavelengths": 0.139, "birefringence_at_589_nm": 0.344, "abbe_number": null, "onset_of_direct_absorption_at_1_per_μm_eV": 2.15, "onset_above_band_gap_eV": 0.08, "onset_of_direct_absorption_at_10_per_μm_eV": 2.25, "direct_absorption_at_589_nm_per_μm": 0, "efficiency_of_an_ideal_solar_cell_0.5_μm_thick_by_direct_absorption_percent": 17.3}, "structure": {"cell": {"a": 8.411, "b": 5.752, "c": 7.362, "beta": 94.75}, "sites": [["Ag", "2a", 0, 0, 0], ["Ca", "2c", 0, 0, 0.5], ["Se", "4i", 0.3591, 0, 0.2421], ["O", "4i", 0.25, 0, 0.0441], ["O", "4i", 0.2587, 0, 0.4216], ["O", "8j", 0.0273, 0.2648, 0.7505]], "relaxed_in": "r²SCAN", "starting_structure": "a calculated one, made by putting other elements into a structure from the Materials Project or the Crystallography Open Database and relaxing it with the learned potential PET-OMat"}, "ground_state": {"method": "r²SCAN", "program": "dft", "energy_above_hull_meV_per_atom": 34, "magnetic_order": "antiferromagnetic"}, "notes_on_the_results": {"notes": ["Every transition is moved up by 1.33 eV, which makes the least direct gap 2.11 eV, as in HSE06. The band gap in HSE06 is 2.06 eV, and without phonons nothing is absorbed between the two.", "The transition across r²SCAN's least direct gap is forbidden or nearly so: its Kane energy 2|p|²/m is under 0.01 eV. No transition at that point up to 3.0 eV higher has a mean Kane energy of 1 eV.", "Some polarisation reaches 1 per μm at 2.12 eV, and at 2.22 eV all of them do, a spread of 0.11 eV. The first polarisation lies at 34° from b and the last at 11° from c, 88° apart.", "Up to 9 eV, the mean ε₂, smoothed, has 5 peaks, of which the lowest in energy and the most prominent are 1.3 at 2.3 eV, 2.7 at 3.3 eV, 1.7 at 4.1 eV and 2.2 at 7.9 eV.", "The mean index rises by 0.0211 from 656 to 486 nm, for an Abbe number of 54.3, which doesn't count, since the crystal absorbs at or near those wavelengths.", "Sunlight (AM1.5G) offers 13.2 mA/cm² above the band gap of 2.06 eV, of which a film 500 nm thick on a mirror, with no reflection at its front, absorbs 10.7. With only the radiative loss of a perfect absorber with that gap, a film's efficiency would be 17.3%. That is as uncertain as the absorption near the edge.", "The shift exceeds the gap that it corrects, so the strength of the absorption near the edge is uncertain. Where that absorption is strong, the index is uncertain too, even at long wavelengths. In a magnet one shift for all transitions is crude, and those within an ion's own shell, which colour many such crystals, are missing. Local fields, which are strong in a molecule or a molecular ion, would lower the index most along its bonds, and can halve the birefringence.", "The remaining notes are on the crystal's structure and ground state.", "Without a U, the gap in r²SCAN of a compound with moments on an open d shell can be several times too narrow."]}, "run_times": {"this_property": ["HSE06 single point with band energies (24 atoms, 24 k-points, bands at 6 k-points, spin-polarised): 94 s on 16 vCPUs (AMD EPYC).", "r²SCAN single point with independent-particle optics, 2 runs (24 atoms, 128 k-points, spin-polarised): 47 s (1 k-point for the optics, 42 empty bands) and 43 min (85 empty bands) on 16 vCPUs (AMD EPYC).", "Together these used 12 vCPU-hours."]}}